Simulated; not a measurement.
{"formula": "Rb3VO(CO3)(O2)2", "space_group": "Cm", "property": "second-order optical susceptibility", "method": {"name": "r²SCAN perturbation theory to third order, for the electrons at low frequency with the ions held", "program": "The DFT code, with our own scripts for the figures over directions", "known_error": "In our tests on 17 crystals with gaps over 1.5 eV in r²SCAN, a main entry was typically 15% from the one measured with infrared light and at worst 3 times it, in NaNO₂, and small entries were far rougher."}, "notes": ["The response has local fields but no excitons, and keeps r²SCAN's own gap, which is about 2.7 eV on its k-mesh, though a mesh can miss the band edges.", "d is half of χ⁽²⁾, in Voigt's notation with x along a, y along b and z normal to both. Symmetry, and Kleinman's at low frequency, gives the entries that aren't listed, and all change sign in the inverted crystal.", "A powder's d is Kurtz and Perry's root mean square over orientations, which ignores phase matching. The largest d is a size, without its sign.", "Miller's ratio is the powder's d over the cube of the mean linear susceptibility.", "A direction in square brackets is a lattice vector's.", "The remaining notes are on the crystal's structure and ground state.", "In a chromate or an alkali metal's vanadate, the gap in r²SCAN can be too wide, as four were by 15 to 23% in our tests."], "structure": {"cell": {"a": 9.122, "b": 9.632, "c": 5.845, "beta": 122.93}, "sites": [["Rb", "2a", 0, 0, 0], ["Rb", "4b", 0.0328, 0.282, 0.5473], ["V", "2a", 0.4025, 0, 0.9114], ["C", "2a", 0.7346, 0, 0.252], ["O", "2a", 0.2982, 0, 0.581], ["O", "2a", 0.6387, 0, 0.3513], ["O", "2a", 0.6465, 0, 0.9827], ["O", "2a", 0.8986, 0, 0.3937], ["O", "4b", 0.2925, 0.1334, -0.0013], ["O", "4b", 0.4251, 0.199, 0.9722]], "relaxed_in": "r²SCAN", "starting_structure": "a calculated one from the Open Quantum Materials Database"}, "values": {"powder_d_pm_per_V": 2.08, "largest_d_with_pump_and_harmonic_polarised_alike_pm_per_V": 4.67, "light_polarised_for_that_d": "along [101]", "d_pm_per_V": {"d31": 1.92, "d11": 1.9, "d13": 1.63, "d12": -1.08, "d32": 0.81, "d33": 0.34}, "refractive_indices_for_light_polarised": {"at θ = 49° from z and φ = 180° from x": 1.585, "along b": 1.595, "at θ = 41° from z and φ = 0° from x": 1.608}, "miller_ratio_pm_per_V": 0.561}, "ground_state": {"method": "r²SCAN", "program": "dft", "energy_above_hull_meV_per_atom": 51, "magnetic_order": "none"}, "run_times": {"this_property": ["r²SCAN DFPT Raman tensors and χ⁽²⁾ with their ground state (13 atoms, 4×4×4 k-mesh, further k-points of its own for the field's response): 32 s on 16 vCPUs (AMD EPYC)."]}}